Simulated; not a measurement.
{"formula": "TlBi2Cl7", "space_group": "P-1", "property": "effective masses", "method": {"name": "r²SCAN+rVV10 without spin–orbit coupling or phonons, as the bare bands' conductivity masses, averaged over each edge's carriers at 300 K", "program": "The DFT code and BoltzTraP2 26.3.1", "known_error": "Without spin–orbit coupling, masses in compounds of Tl, Pb, Bi, Po or At can be far off, and in our tests on two lead chalcogenides were about four times the measured ones or more."}, "notes": ["A carrier's mass is the harmonic mean over directions.", "The distance to the next band is the least at one k-point, among the states within 0.1 eV of the edge.", "Spin–orbit coupling on its heavy atoms can change the masses markedly.", "Coordinates of k are in the reciprocal axes of the conventional cell.", "The remaining notes are on the crystal's structure and ground state.", "Without spin–orbit coupling, the gap in r²SCAN+rVV10 of a compound of Pb, Bi or Po can be far wider than the real one, as it is in PbTe and Bi₂Te₃.", "With spin–orbit coupling a gap in r²SCAN+rVV10 is usually too narrow, so it needn't be nearer the real one than the gap without."], "caution": "Some of these results are doubtful; see the notes after them.", "structure": {"cell": {"a": 6.844, "b": 8.696, "c": 10.667, "alpha": 75.38, "beta": 72.25, "gamma": 73.34}, "sites": [["Tl", "2i", 0.0748, 0.165, 0.128], ["Bi", "2i", 0.318, 0.6292, 0.1637], ["Bi", "2i", 0.4215, 0.2538, 0.53], ["Cl", "2i", 0.0874, 0.2463, 0.8026], ["Cl", "2i", 0.1738, 0.3479, 0.3612], ["Cl", "2i", 0.2556, 0.4893, 0.9865], ["Cl", "2i", 0.2775, 0.8497, 0.326], ["Cl", "2i", 0.3027, 0.9467, 0.6231], ["Cl", "2i", 0.3595, 0.8708, 0.969], ["Cl", "2i", 0.3527, 0.5462, 0.6485]], "relaxed_in": "r²SCAN+rVV10", "starting_structure": "a calculated one from the Materials Project"}, "values": {"electron_mass_mₑ": 1.4, "electron_masses_by_direction_mₑ": {"at 20° from [1−1−1]": 0.71, "at 21° from [110]": 1.6, "at 15° from [1−11]": 4.9}, "electron_density_of_states_mass_mₑ": 2.3, "effective_density_of_conduction_states_at_300_K_per_cm3": 8.5e+19, "conduction_bottom_at": "zone-boundary point k = (0.5, 0, 0)", "distance_to_the_next_conduction_band_eV": 0.31, "hole_mass_mₑ": 1.9, "hole_masses_by_direction_mₑ": {"at 14° from b": 1.1, "at 18° from [1−11]": 2.1, "at 30° from [10−1]": 6.3}, "hole_density_of_states_mass_mₑ": 2.8, "effective_density_of_valence_states_at_300_K_per_cm3": 1.2e+20, "valence_top_at": "zone-boundary point k = (0, 0.5, 0)", "distance_to_the_next_valence_band_eV": 0.11}, "ground_state": {"method": "r²SCAN+rVV10", "program": "dft", "energy_above_hull_meV_per_atom": 0, "magnetic_order": "none"}, "notes_on_the_results": {"notes": ["With spin–orbit coupling the conduction bottom is at Γ, so the electrons' masses may differ from these."]}, "run_times": {"this_property": ["r²SCAN+rVV10 single point with band energies, 6 runs (20 atoms, 18 k-points): from 8 s (bands at 2 k-points) to 40 s (bands at 287 k-points) on 16 vCPUs (AMD EPYC), summing to 3.0 min.", "BoltzTraP2, band interpolation and Boltzmann transport (20 atoms, 9 bands, 563 irreducible k-points): 6 s on 4 vCPUs (AMD EPYC).", "Together these used 48 vCPU-minutes."]}}